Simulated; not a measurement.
{"formula": "Cu6TiGeS8", "space_group": "F-43m", "property": "orbital make-up of the electronic states", "method": {"name": "r²SCAN, with Löwdin's projections of the states", "program": "our DFT code", "known_error": "In our tests on 61 crystals, our DFT code and VASP agreed within 0.05 eV on a centre and 1 point on a share nine times in ten, but another choice of orbitals often changes a share by 10 to 60% of itself, and typically moves a centre by 0.1 eV, or by 0.3 for an early metal's d and 0.7 for a metal's p."}, "notes": ["Our DFT code projects the states on free atoms' orbitals, made orthogonal by Löwdin's method, and our own script averages over energy, so counts and shares are approximate.", "A shell's centre is the mean energy of the middle 80% of its filled states, over all its element's atoms, and its marks are the means around their 10% and 90% points. Its count includes its share of the bonds, so a formally empty shell has one too.", "Energies are from the Fermi level, and states are counted down to −12 eV, or −17 for Ti 3d, Ge 4s, Ge 4p and S 3p. A shell may have gaps between its marks, so its centre is a mean and needn't be a level. Weight in a distant band can pull a mark far out, and the centre too.", "Densities of states are of both spins, and are converged to about 5%, except beside narrow peaks and in dips. Those at the Fermi level are averaged over about 0.1 eV, so beside a steep edge they take in its tail.", "The rest of the states lies in shells that aren't named, such as most elements' outer s, or in no orbital, as between the atoms. Most metals' empty p shells aren't projected on, so their neighbours' counts and shares take in part of that weight."], "caution": "The crystal's structure or ground state is in some doubt; see the notes after the results.", "structure": {"cell": {"a": 10.516}, "sites": [["Cu", "24f", 0.2496, 0, 0], ["Ti", "4c", 0.25, 0.25, 0.25], ["Ge", "4d", 0.75, 0.75, 0.75], ["S", "16e", 0.1245, 0.1245, 0.1245], ["S", "16e", 0.6255, 0.6255, 0.6255]], "relaxed_in": "r²SCAN", "starting_structure": "a calculated one, made by putting other elements into a structure from the Materials Project or the Crystallography Open Database and relaxing it with the learned potential PET-OMat"}, "values": {"filled_shells": {"Cu 3d": {"electrons_per_atom": 9.6, "centre_eV": -2.22, "lower_mark_eV": -4.1, "upper_mark_eV": -0.8}, "Ti 3d": {"electrons_per_atom": 2.6, "centre_eV": -2.59, "lower_mark_eV": -7.1, "upper_mark_eV": -0.5}, "Ge 4s": {"electrons_per_atom": 1.3, "centre_eV": -10.46, "lower_mark_eV": -15.0, "upper_mark_eV": -5.3}, "Ge 4p": {"electrons_per_atom": 2.1, "centre_eV": null, "lower_mark_eV": null, "upper_mark_eV": -2.1}, "S 3p": {"electrons_per_atom": 4.8, "centre_eV": -3.8, "lower_mark_eV": -5.7, "upper_mark_eV": -0.7}}, "states_at_the_fermi_level_per_eV_per_atom": 0.9, "mean_states_per_eV_per_atom_in_ranges_from_the_fermi_level": {"−1.5 to 0 eV": 1.0, "−0.3 to 0 eV": 0.82, "0 to 0.3 eV": 0.4, "0 to 1.5 eV": 0.12}, "shares_at_the_fermi_level_percent": {"S 3p": 49, "Cu 3d": 43, "Ti 3d": 4, "the rest": 3}, "states_at_the_fermi_level_per_eV_per_atom_of_its_element": {"Cu 3d": 1.05, "Ti 3d": 0.62, "Ge 4s": 0.007, "Ge 4p": 0.027, "S 3p": 0.89}}, "ground_state": {"method": "r²SCAN", "program": "our DFT code", "energy_above_hull_meV_per_atom": 24, "magnetic_order": "none", "kind_of_order_is_decided_in_this_method": false}, "notes_on_the_results": {"notes": ["Part of Ge 4p lies far down, among the s bands, which pull its lower mark down to −13.9 eV, and can pull its centre too, which comes out at −6.91 eV, so neither is given as a value.", "Within 1.5 eV of the Fermi level the density of states, per eV and atom and averaged over about 0.1 eV, is highest (1.48) at −1.30 eV. It stays above half of that from −2.48 to −0.58 eV, which reaches beyond those 1.5 eV. Unaveraged, it is under 0.002, as in a gap or a very light band, from about +0.17 to +1.07 eV.", "The remaining notes are on the crystal's structure and ground state.", "The magnetic order is undecided, since the lowest states are too close to rank with confidence.", "The ground state's Fermi level lies about 0.2 eV below a gap of about 0.8 eV, with 2 holes between them for every 16 atoms."]}, "run_times": {"this_property": ["Our DFT code, r²SCAN single point with density of states (16 atoms, 6×6×6 k-mesh, 11×11×11 k-mesh for the density of states): 30 s on 16 vCPUs (AMD EPYC)."]}}